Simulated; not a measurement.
{"formula": "BaCu2Zn3", "space_group": "Cmcm", "property": "plasma frequency and Fermi velocity", "method": {"name": "r²SCAN", "program": "The DFT code and BoltzTraP2 26.3.1", "known_error": "In our tests on 28 metals, its plasma frequencies missed the measured ones by 13% in the median and were mostly too high, most of all in the magnets Fe and FeSn, at 1.7 and 2.6 times the measured."}, "notes": ["BoltzTraP2 interpolated the bands from 1088 irreducible k-points. The sums over the Fermi surface are at 300 K, without spin–orbit coupling. The plasma frequency is Drude's, unscreened. All electrons are taken to have one mean free path λ, which isn't calculated. Correlations that make electrons heavier are left out."], "values": {"plasma_frequency_eV": 3.87, "rms_fermi_velocity_1e5_m_per_s": 4.63, "resistivity_times_mean_free_path_1e-16_ohm_m2": 16.4, "lowest_plasma_frequency_eV": 3.56, "highest_plasma_frequency_eV": 4.1, "resistivity_times_mean_free_path_along_best_axis_1e-16_ohm_m2": 14.6, "resistivity_times_mean_free_path_along_worst_axis_1e-16_ohm_m2": 19.0}, "structure": {"cell": {"a": 10.556, "b": 8.101, "c": 5.191}, "sites": [["Ba", "4c", 0, 0.1586, 0.25], ["Cu", "8e", 0.2995, 0, 0], ["Zn", "4c", 0, 0.5738, 0.25], ["Zn", "8g", 0.1994, 0.7696, 0.25]], "relaxed_in": "r²SCAN", "starting_structure": "a calculated one from the Alexandria database"}, "ground_state": {"method": "r²SCAN", "program": "dft", "energy_above_hull_meV_per_atom": 0, "magnetic_order": "none"}, "notes_on_the_results": {"notes": ["The plasma frequency is 4.10 eV along c, 3.95 along b and 3.56 along a, with a root mean square of 3.87. On their own k-mesh, these sums have 0.49 states per eV and atom at the Fermi level.", "The resistivity times λ is 14.6 × 10⁻¹⁶ Ω m² along c, 16.3 along b and 19.0 along a, with a harmonic mean of 16.4."]}, "run_times": {"this_property": ["r²SCAN single point with band energies, 7 runs (12 atoms, 200 k-points): from 12 s (bands at 64 k-points) to 38 s (bands at 1,088 k-points) on 16 vCPUs (AMD EPYC), summing to 2.6 min.", "BoltzTraP2, band interpolation and Boltzmann transport, 4 runs (12 atoms, 6 bands): from 3 s (64 irreducible k-points) to 9 s (1,088 irreducible k-points) on 4 vCPUs (AMD EPYC), summing to 21 s.", "Together these used 43 vCPU-minutes."]}}